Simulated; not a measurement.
{"formula": "SrInAlF6", "space_group": "P312", "property": "relaxed structure and formation energy", "method": {"name": "r²SCAN", "program": "dft", "known_error": "On oxides and halides in our tests, it missed measured formation enthalpies by 0.07 eV per atom and volumes by 1% on average. Its competing phases and elements may have used any of our builds. Put on one zero, their energies agreed within 0.13 meV per atom in nine of ten, but about one magnetic run in fifty ended in another state."}, "notes": ["A learned potential took the relaxation's first steps, and DFT finished it. No distortion of lower symmetry was looked for, except any that an order of spins or orbitals brings, so the crystal may be unstable against one.", "The hull is built from a list of measured and predicted phases of these elements, in the same method. Most of those were relaxed by a learned potential and then loosely by DFT, which in a few left the potential's cell as it was.", "Our list of phases has no other structure of this formula, so none was compared.", "The gap of a halide in r²SCAN is typically 25 to 35% too narrow, by our tests."], "caution": "Some of these results are doubtful; see the notes after them.", "structure": {"cell": {"a": 5.836, "c": 5.395}, "sites": [["Sr", "1a", 0, 0, 0], ["In", "1d", "1/3", "2/3", 0.5], ["Al", "1e", "2/3", "1/3", 0], ["F", "6l", 0.4063, 0.0798, 0.8085]], "relaxed_in": "r²SCAN", "before_relaxation": {"source": "a calculated one from the Alexandria database", "space_group": "P312", "cell": {"a": 5.899, "c": 5.488}, "sites": [["Sr", "1a", 0, 0, 0], ["In", "1d", "1/3", "2/3", 0.5], ["Al", "1e", "2/3", "1/3", 0], ["F", "6l", 0.405, 0.0795, 0.8095]]}}, "values": {"formation_energy_eV_per_atom": -3.443, "energy_above_hull_meV_per_atom": 128, "cohesive_energy_eV_per_atom": 4.89, "band_gap_eV": 4.33, "gap_is_direct": false, "least_direct_gap_eV": 4.46, "density_g_per_cm3": 3.58, "volume_Å3_per_atom": 17.68, "magnetic_order": "none", "dimensions_of_bonding": 3, "is_polar": false, "nearest_neighbours_Å": {"Al–F": 1.82, "Sr–F": 2.41, "In–F": 2.78}, "neighbours": {"Sr": "6 F at 2.41 Å", "In": "6 F at 2.78 Å [InF₆ octahedron, angles 83 to 104°]", "Al": "6 F at 1.82 Å [AlF₆ octahedron]", "F": "1 Al at 1.82 Å, 1 Sr at 2.41 Å and 1 In at 2.78 Å"}, "shortest_distances_of_other_pairs_Å": {"Sr–Al": 3.37}, "lowest_mixture_of_other_formulas": [{"formula": "SrAlF5", "space_group": "P2_1/c", "share_of_atoms": 0.778, "formation_energy_eV_per_atom": -4.056, "structure_is_from": "the Materials Project"}, {"formula": "InF2", "space_group": "C2/c", "share_of_atoms": 0.167, "formation_energy_eV_per_atom": -2.498, "structure_is_from": "Alexandria"}, {"formula": "In", "share_of_atoms": 0.056}], "energy_above_that_mixture_meV_per_atom": 128}, "notes_on_the_results": {"notes": ["In a separate calculation of its elastic constants at 0 K, a strain lowered the structure's energy, so it came out mechanically unstable. These values are for it undistorted.", "Through its 6 F, Sr shares edges with 3 Al, and corners with 6 In. Through its 6 F, In shares corners with 6 Sr and 6 Al. Through its 6 F, Al shares edges with 3 Sr, and corners with 6 In.", "The formation energy is relative to fcc Sr (ferromagnetic in r²SCAN, unlike the real metal; the moments lower that metal by about 8 meV per Sr atom), tetragonal In, fcc Al and F₂ molecules.", "No moments survive from a start with parallel spins.", "The band gap is indirect, from a point near k = (0.34, 0.32, 0.17) to M. The least direct gap lies at M. Here k is in the reciprocal axes of the conventional cell."]}, "run_times": {"relaxation_and_ground_state": ["The learned potential PET-MAD, first guess at the structure, which DFT may not use (9 atoms): 13 s on 4 vCPUs (Intel Xeon).", "r²SCAN single point (9 atoms, 80 k-points, spin-polarised): 10 s on 4 vCPUs (AMD EPYC).", "r²SCAN relaxation (9 atoms, 80 k-points, 7 steps): 18 s on 4 vCPUs (AMD EPYC).", "r²SCAN relaxation (9 atoms, 7×7×7 k-mesh, 2 steps): 6 s on 16 vCPUs (AMD EPYC).", "r²SCAN single point with band energies, 3 runs (9 atoms, 80 k-points): from 8 s (bands at 12 k-points) to 16 s (bands at 68 k-points) on 4 vCPUs (AMD EPYC), summing to 34 s.", "Together these used 6.6 vCPU-minutes."]}}